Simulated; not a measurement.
{"step": "AlH3(N(CH3)3)* → AlH3* + N(CH3)3*", "covered_by": "hfac*, 2 in the cell, or 1.3 a nm²", "abbreviations": {"hfac": "hexafluoroacetylacetonate, C5HO2F6"}, "face": "Ru(0001)", "about": "Part of a network of reactions for the thermal atomic layer deposition of Ru on itself. The slab was cut from the crystal at rev-vdW-DF2's lattice (a = 2.711, c = 4.276 Å), and is 6.4 Å thick, with its lowest 50% of atoms held. In rev-vdW-DF2's tests of this slab with Cl, CO and an adatom, a finer k-mesh than the energies' moved an energy of adsorption by up to 0.01 eV (0.5%), a wider cell (where the site was the same) by 0.01 eV (0.6%), and more held layers by 0.07 eV (3.3%), where the percentages are of those energies' mean size.", "method": "Plane-wave PAW DFT in our DFT code. rev-vdW-DF2 made the structures and vibrations, from starts that learned potentials proposed, and r²SCAN+rVV10, optB88-vdW and RPBE are single points on those structures. optB88-vdW is close kin to rev-vdW-DF2, so their agreement shows little. RPBE has no dispersion, so it binds large fragments too weakly, to the slab and to each other. A star marks what is adsorbed. Energies are electronic, with no zero-point energy unless they say so. PET-MAD ran with D3 dispersion. The slab is Ru100, with its lowest 50 atoms held, in a cell of 1.59 nm² by 27.5 Å, with a dipole correction. Its k-mesh is 2×2 shifted for structures and 3×3 shifted for energies, which are extrapolated from a Gaussian smearing of 0.2 eV. Each energy had a search for lower electronic states. rev-vdW-DF2's also tested for a magnet, and the other methods have spin only where it found one. In a bond or a structure the slab's atoms are marked (s) and the layer's (l), and z is from the slab's highest atom under the layer alone. Atoms count as bonded within 1.22 times the sum of their covalent radii plus 0.1 Å, and hollows of different stacking aren't told apart. Wavenumbers are with the slab held still, so by the reduced mass the stretch of a bond to one of its atoms is too low, by up to about half where that atom is much the lighter. The layer is held still too, so the stretch of a heavy atom's bond to one of its light atoms can be several times too low. The layer's copies are spectators, and whatever the equation names is added to them. Every structure has that same count, which stay whole on the slab but are arranged anew, and its energy is taken against the layer alone, as its own search arranged it, which needn't be the lowest way. What is added can squeeze the spectators into the rest of a small cell, which can cost more than on a wide face at this coverage. Only a metal atom that is added, bare or in a complex, may bond to spectators, and not if one of its ligands is their like. Any other bond to one counts as another species, and so as another step. Whether such a layer would form, or last at a process's temperature, isn't tested here. Each reactant and product is at its lowest found, in a cell of its own with the whole layer. But AlH3(N(CH3)3)* was sought by landing the free molecule, so a lower form may lie behind a barrier. A path may pass through such a form, and the values still count from the given one.", "the_layer_alone_in_rev-vdW-DF2": {"copies_by_their_bonds": {"C to 1 Ru (×2); C to 2 Ru; O to 2 Ru (×2)": 2}}, "search": "The learned potential PET-MAD began 36 scans and 80 guesses with the bonds half made, tried tops in 128 further arrangements of the spectators, and refined the lowest. DFT tried 1 of its lowest paths, and a lower one may exist. Moves between sites, of the spectators too, are taken to be faster than the step.", "known_errors": ["Against 15 barriers of small molecules on Ru, Rh, Ir and NiAl, derived from measurements (three are those of functionals that match molecular beams, one of them RPBE), the mean absolute error was 0.41 eV (46% of the mean size) in rev-vdW-DF2, 0.50 (55%) in r²SCAN+rVV10, 0.35 (39%) in optB88-vdW and 0.16 (18%) in RPBE. On average rev-vdW-DF2 put the 7 from the gas 0.56 eV (77%) too low, the 5 splittings on the surface 0.29 eV (31%) too low and the 3 recombinations 0.28 eV (22%) too high. In rev-vdW-DF2, 29 differences between them of over 0.2 eV (0.87 on average) were 58% off, and 86% had the right sign. So rev-vdW-DF2 missed our pass mark (0.2 eV and 25%, with differences under 50% off and 85% right in sign). RPBE met it. Trends between faces are barely tested. No measured case had a halogen, a precursor or a large ligand, or was on Mo or a silicide.", "In all 26 whole reactions that were checked against tabulated enthalpies (of metal halides, carbonyls and RuO₄), all four methods put the way from the gaseous precursor to the film too far uphill, by a mean 1.6 to 1.9 eV a molecule (47% to 57% of the mean size). Their spread doesn't show this error, and how it's shared among the steps is unknown.", "That check is of clean faces. Among spectators only two values were checked, water's binding among O on Ru and CO's barrier to burning among O on Rh (with 0.44 of a layer, against the measured 0.5), and the mean absolute error was 0.18 eV (20% of the mean size) in rev-vdW-DF2, 0.33 (37%) in r²SCAN+rVV10, 0.18 (21%) in optB88-vdW and 0.27 (30%) in RPBE. These are too few for a pass.", "A lower arrangement may exist. A fragment that is no step's reactant has seldom had such a start.", "Of 161 random states and tops on covered faces, a search twice as long from another seed found one lower by over 0.1 eV for 29 (18%), by 1.12 eV at most, and only a higher one for 25. It found one for 1 of the 2 that had none.", "In 14 random cases with no spin in the narrower cells, VASP's r²SCAN+rVV10 gave the saddles' heights over their two ends within 0.008 eV of this program's on average (1.0% of their mean size), and 0.04 eV at worst."], "outcome": "The top is a saddle that was converged on DFT's forces, with a negative curvature along its mode. DFT relaxations from its two sides gave the structures before and after it. Those could stop at 0.05 eV/Å, so either may be a shelf and no true minimum.", "top_above_the_reactants_eV": {"covered": {"rev-vdW-DF2": 1.89, "r²SCAN+rVV10": 1.96, "optB88-vdW": 1.87, "RPBE": 2.03, "range": "0.16 eV, 8% of their mean size (0.09 eV without RPBE)"}}, "top_above_the_free_molecule_eV": {"covered": {"rev-vdW-DF2": -2.73, "r²SCAN+rVV10": -3.14, "optB88-vdW": -2.66, "RPBE": -1.39, "range": "1.75 eV, 71% of their mean size (0.48 eV without RPBE)", "signs": "agree"}, "clean": {"rev-vdW-DF2": -2.78, "r²SCAN+rVV10": -3.18, "optB88-vdW": -2.69, "RPBE": -1.83}}, "rise_of_the_top_from_the_clean_face_eV": {"rev-vdW-DF2": 0.06, "r²SCAN+rVV10": 0.04, "optB88-vdW": 0.03, "RPBE": 0.44, "range": "0.41 eV, 288% of their mean size (0.03 eV without RPBE)", "signs": "too near zero to tell"}, "entrance": "PET-MAD pressed the molecule through the layer onto the slab and lifted it off in several ways, and DFT relaxed only the highest point of the lowest one or two, with the height of its centre held and springs that keep its bonds from stretching far, which can raise it. A point whose layer then moved by over 0.8 Å is passed over, so the easiest way in may be lower. It lay 5.6 Å from the slab, and at -0.16 eV against the free molecule in rev-vdW-DF2. So no clear barrier over the gas was seen, but the potential may hide one further in.", "rates": {"about": "By transition-state theory, at kT/h over the highest in free energy of the top and the two sides, with no tunnelling, diffusion or count of equivalent paths. Where two fragments meet, a constant is per site, and is to be multiplied by both coverages. The adsorbate's atoms vibrate harmonically on a rigid slab, with imaginary modes and those under 50 cm⁻¹ raised to that, which understates the entropy of what is loosely bound. They leave out the layer's own vibrations and the entropy of its arrangements. The products apart have no energy here, so no rise to them is counted.", "°C": [200, 300, 400], "forward": {"rev-vdW-DF2_zero_point_change_to_the_top_eV": -0.1, "rev-vdW-DF2_prefactor_over_the_top_at_300_°C_per_s": "3.6e+12", "log10_rate_constant_per_s": {"rev-vdW-DF2": [-6.5, -3.2, -0.8], "r²SCAN+rVV10": [-7.3, -3.8, -1.3], "optB88-vdW": [-6.4, -3.1, -0.7], "RPBE": [-8.0, -4.4, -1.9], "range": [1.6, 1.3, 1.2], "range_without_RPBE": [0.9, 0.7, 0.6]}}, "from_the_gas": {"about": "Of an ideal gas that is trapped at every collision, and then either leaves or takes this step, on 15 sites a nm². It assumes a free way to where the path begins, which may be a ready hole in the layer, so the real chance may be orders of magnitude lower.", "collisions_per_site_and_s_at_10_Pa": [8600.0, 7800.0, 7200.0], "log10_chance_per_collision_if_the_way_in_is_free": {"rev-vdW-DF2": [0.0, 0.0, 0.0], "r²SCAN+rVV10": [0.0, 0.0, 0.0], "optB88-vdW": [0.0, 0.0, 0.0], "RPBE": [0.0, 0.0, 0.0], "range": [0.0, 0.0, 0.0], "range_without_RPBE": [0.0, 0.0, 0.0]}}}, "in_rev-vdW-DF2": {"apart": {"AlH3(N(CH3)3)*": "Al to 3 Ru; H to 1 Ru (×3)"}, "along_the_path": {"before": {"eV_against_the_top_on_the_structures_mesh": -1.69, "parting_Al1–N6_Å": 1.99, "bonded": "Al to 3 Ru; H to 1 Ru (×3)"}, "top": {"eV_against_the_top_on_the_structures_mesh": 0.0, "parting_Al1–N6_Å": 3.02, "bonded": "Al to 3 Ru; H to 1 Ru (×3)"}, "after": {"eV_against_the_top_on_the_structures_mesh": -0.31, "parting_Al1–N6_Å": 3.87, "bonded": "Al to 3 Ru; N to 1 Ru; H to 1 Ru (×3)"}}, "at_the_top": {"bonds_to_the_slab_Å": {"Al1–Ru(s)": [2.41, 2.42, 2.52], "H15–Ru(s)": [1.73], "H16–Ru(s)": [1.73], "H17–Ru(s)": [1.78]}, "own_bonds_Å": {"C2–N6": 1.45, "N6–C7": 1.46, "N6–C11": 1.47, "Al1–H15": 1.8, "Al1–H16": 1.81, "Al1–H17": 1.78}, "bader_charge_e": 0.71, "bader_charges_e": {"Al1": 2.06, "C2": 0.31, "N6": -0.97, "C7": 0.31, "C11": 0.31}, "work_function_eV": {"the_layer_alone": 5.59, "with_it": 4.83}, "wavenumbers_cm-1": "63i 64 72 92 131 145 175 239 258 282 295 342 379 396 409 416 440 460 804 896 968 982 994 1019 1028 1050 1077 1154 1236 1249 1364 1384 1387 1390 1423 1424 1430 1440 1450 1469 1568 1577 2601 2844 2860 2864 2961 2966 3003 3014 3035", "to_the_nearest_spectators_Å": ["H13–O(l) 2.46", "Al1–F(l) 3.80"], "structure_Å": "Al1 0.00 0.00 1.74; C2 -0.24 1.52 4.02; H3 0.31 0.56 3.76; H4 -1.32 1.37 3.88; H5 -0.03 1.63 5.10; N6 0.24 2.62 3.21; C7 1.65 2.90 3.49; H8 1.80 3.22 4.54; H9 2.26 2.00 3.31; H10 2.01 3.69 2.82; C11 -0.59 3.82 3.43; H12 -0.21 4.63 2.79; H13 -1.63 3.61 3.15; H14 -0.54 4.15 4.48; H15 -1.66 0.68 1.63; H16 1.70 0.62 1.61; H17 0.01 -1.78 1.75; Ru(s) -0.02 -1.79 -0.04; Ru(s) -1.45 0.65 -0.09; Ru(s) 1.43 0.65 -0.10; O(l) -3.56 3.98 1.67; F(l) 3.47 -1.16 2.76"}}, "notes": ["Some of the clean face's values are from a cell of another width."], "doubts": ["Some of these results are doubtful; see the notes after them."], "notes_on_the_results": {"doubts": ["On PET-MAD 8 of 56 starts of AlH3(N(CH3)3)* broke up, so it may split where it reaches the slab, as most of those starts put it in a ready hole in the layer. Its state is only the lowest that stayed whole."]}, "run_times": ["a search for a fragment's layers with the learned potential PET-MAD (212 atoms): 6,185 s on 16 vCPUs (AMD EPYC).", "anneals by molecular dynamics, and relaxations with a learned potential, and not DFT (128 atoms): 89 s on one shared H100.", "relaxations with a learned potential, and not DFT (128 atoms): 2 s on one shared H100.", "rev-vdW-DF2 relaxation of a slab in our DFT code, 4 runs (128 atoms): 179 to 399 s each on 16 vCPUs (AMD EPYC, Intel Xeon).", "a run of our DFT code that needed more memory, 2 runs (128 to 145 atoms): 363 to 899 s each on 16 vCPUs (AMD EPYC, Intel Xeon).", "rev-vdW-DF2 single point on a slab in our DFT code, with a search for lower electronic states, 2 runs (128 to 145 atoms): 447 to 1,346 s each on 32 vCPUs (AMD EPYC, Intel Xeon).", "a search for a fragment's poses with the learned potential PET-MAD (117 atoms): 1,954 s on 16 vCPUs (Intel Xeon).", "a search for a step's saddles with the learned potential PET-MAD, 2 runs (117 to 145 atoms): 5,351 to 5,463 s each on 16 vCPUs (Intel Xeon).", "a search for a fragment's poses among spectators with the learned potential PET-MAD (145 atoms): 2,451 s on 16 vCPUs (Intel Xeon).", "rev-vdW-DF2 search for a saddle and its ends in our DFT code, with the learned potential PET-MAD choosing the steps (145 atoms): 1,657 s on 16 vCPUs (Intel Xeon).", "r²SCAN+rVV10 single point on a slab in our DFT code, with a search for lower electronic states, 2 runs (128 to 145 atoms): 684 to 773 s each on 16 vCPUs (Intel Xeon).", "optB88-vdW single point on a slab in our DFT code, with a search for lower electronic states, 2 runs (128 to 145 atoms): 185 to 308 s each on 16 vCPUs (AMD EPYC, Intel Xeon).", "RPBE single point on a slab in our DFT code, with a search for lower electronic states, 2 runs (128 to 145 atoms): 192 to 292 s each on 16 vCPUs (Intel Xeon).", "rev-vdW-DF2 single point on a slab in our DFT code, with a search for lower electronic states (128 atoms): 91 s on 16 vCPUs (AMD EPYC).", "rev-vdW-DF2 force constants of an adsorbate by finite differences in our DFT code, 3 runs (145 atoms): 1,420 to 3,878 s each on 16 vCPUs (AMD EPYC, Intel Xeon)."]}